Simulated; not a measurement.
{"formula": "La2SnTe", "space_group": "R-3m", "property": "optical response and colour of a metal", "method": {"name": "r²SCAN+rVV10", "program": "dft", "known_error": "In our tests on 21 metals, its reflectance near 633 nm missed the measured one by 4 percentage points in the median, but by 19 to 28 in copper, TiN and AuAl₂, and in an earlier test by 38 in VN."}, "notes": ["The spectrum is that of independent particles, without local fields or spin–orbit coupling. The free electrons' damping isn't calculated, but taken as 0.1 eV. The transitions between bands are smeared by 0.1 eV, and their lifetimes, which would smooth peaks and dips, are left out.", "A reflectance is a flat surface's at normal incidence, and the colour is that of its mirror reflection in daylight. They and ε are means over polarisations. The film is free-standing and has that mean ε, and the sunlight is AM1.5G. The sphere is far smaller than the wavelength, and a value for a range is a mean over photon energy.", "r²SCAN+rVV10 misplaces the f levels of La, so the transitions from or to them are unreliable."], "caution": "Some of these results are doubtful; see the notes after them.", "values": {"unscreened_plasma_energy_of_free_electrons_eV": null, "polarisation_of_plasmon_and_onset": "none, as they are those of the mean ε", "lowest_plasmon_eV": null, "interband_onset_eV": null, "reflectance_percent": {"450 nm": 36, "550 nm": 37, "633 nm": 37, "650 nm": 37}, "permittivity_at_633_nm": {"ε1": 6.8, "ε2": 11}, "interband_ε2": {"0.5 eV": 19, "0.75 eV": 17, "1 eV": 15, "1.25 eV": 13, "1.5 eV": 12, "2 eV": 11, "3 eV": 8.1, "5 eV": 7.5}, "colour_CIELAB": {"L*": 67, "a*": 0, "b*": 1, "C*": 1}, "sunlight_absorbed_by_an_opaque_piece_percent": 61, "daylight_through_a_10_nm_film_percent": 39, "width_of_hyperbolic_range_eV": 0.0, "absorption_of_a_small_sphere_in_water_um2_per_um3": {"400 to 700 nm": 16, "700 to 1350 nm": 6.9}, "mean_interband_ε2_from_800_to_2500_nm": 15}, "structure": {"cell": {"a": 4.625, "c": 22.687}, "sites": [["La", "6c", 0, 0, 0.2538], ["Sn", "3a", 0, 0, 0], ["Te", "3b", 0, 0, 0.5]], "relaxed_in": "r²SCAN+rVV10", "starting_structure": "a calculated one from the Alexandria database"}, "ground_state": {"method": "r²SCAN+rVV10", "program": "dft", "energy_above_hull_meV_per_atom": 21, "magnetic_order": "none"}, "notes_on_the_results": {"notes": ["In this method it is a semimetal, whose few free carriers depend on how the Fermi level is smeared. Their plasma energy comes out about 1.4 eV (1.5 across c and 1.3 along c), which is too rough to count as a value, and the plasmon gets none either.", "Up to 8 eV, the mean ε₂ of the transitions between bands has a local peak of 9.4 at 4.2 eV. It is already over 1 at 0.3 eV, the lowest energy that is looked at, so no onset is given.", "At 633 nm, depending on the polarisation, it reflects 35% across c and 40% along c, a contrast of 5 points.", "The absorption of a small sphere of it in water has no strong, clear peak between 0.5 and 5 eV, but rises to 63 μm² per μm³ by 5 eV. The sphere's plasmon needs ε₁ near −3.5 and a small ε₂.", "From 5.81 eV to 6.45 eV, ε₁ is negative for one polarisation and positive for another, and that is the widest of several such stretches. But to count as hyperbolic it has to be larger in size than ε₂ in both, and no such range is 0.05 eV wide. Within that stretch it comes nearest at 6.24 eV, where ε is −1.6 + 7.0i across c and 0.71 + 6.4i along c.", "The remaining notes are on the crystal's structure and ground state.", "Another structure of this formula, one from Alexandria in space group C2/c, lies 9 meV per atom below the crystal."]}, "run_times": {"this_property": ["r²SCAN+rVV10 single point with independent-particle optics (4 atoms, 500 k-points, 89 bands, k·p interpolation between the k-points): 49 s on 4 vCPUs (AMD EPYC)."]}}